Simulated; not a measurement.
{"formula": "EuS", "space_group": "Fm-3m", "property": "sound speeds, the Debye temperature, and rough estimates of the thermal conductivity", "method": {"name": "Christoffel's equation for sound, starting from the crystal as relaxed in BLYP", "program": "dft", "run_in": "BLYP", "by_quantity": ["Debye temperature, longitudinal speed of sound, transverse speed of sound: BLYP, from the elastic constants"], "in_general": "The elastic constants, from strained cells in the ground state's own method, give the speeds and the Debye temperature. Cahill's model gives the conductivity of a glass, and Slack's formula a rough one for the crystal, with no scattering calculated and the anharmonicity guessed from Poisson's ratio. In our test on 51 measured crystals, with r²SCAN's elastic constants, Slack's was typically off by a factor of 2.6, either way. The ground state's own program gives the stresses. Our own scripts fit the elastic constants to them, and apply the published formulas.", "caveats": ["The ground state's runs didn't search the filling of the open d or f shell, so a state of lower energy, perhaps with a gap, may have been missed."]}, "values": {"longitudinal_sound_speed_of_a_polycrystal_in_km/s": 4.03, "shear_sound_speed_of_a_polycrystal_in_km/s": 2.49, "Debye_mean_of_the_sound_speeds_in_km/s": 2.73, "highest_sound_speed_in_any_direction_in_km/s": 4.4, "lowest_sound_speed_in_any_direction_in_km/s": 2.23, "acoustic_impedance_of_a_polycrystal_in_MRayl": 22.9, "Debye_temperature_from_the_elastic_constants_in_K": 271, "least_lattice_thermal_conductivity_at_300_K_by_Cahill's_model_in_W/(m_K)": 0.53, "lattice_thermal_conductivity_at_300_K_by_Slack's_formula_in_W/(m_K)": null}, "structure": {"cell": {"a": 5.989}, "sites": [["Eu", "4a", 0, 0, 0], ["S", "4b", 0.5, 0.5, 0.5]], "relaxed_in": "BLYP", "starting_structure": "a measured one from the Crystallography Open Database"}, "notes_on_the_results": {"notes": ["Sound, from the elastic constants by the DFT code's BLYP: in a polycrystal 4.03 km/s lengthwise and 2.49 in shear, from a bulk modulus of 45.3 GPa, a shear modulus of 35.3 GPa and a density of 5.69 g/cm³. Its acoustic impedance is 22.9 MRayl.", "The three waves' speeds in km/s are 4.40, 2.23 and 2.23 along a. Over all directions they range from 2.23 to 4.40.", "Debye temperature: 271 K, from a mean speed of 2.73 km/s, which is over the single crystal's directions and weights the slowest waves most.", "Cahill's model gives 0.53 W/(m K) at 300 K for the conductivity that its lattice would have as a glass, which is roughly the least that it could have.", "In BLYP it is a metal, whose electrons carry and scatter heat, so Slack's estimate is left out."]}, "run_times": {"this_calculation": ["BLYP relaxation in a fixed cell for the elastic constants, 2 runs (2 atoms, 19×19×19 k-mesh, spin-polarised, 1 step): 14 to 54 s each on 16 vCPUs (Intel Xeon).", "BLYP relaxation in a fixed cell for the elastic constants (2 atoms, 19×19×19 k-mesh, spin-polarised, 1 step): 14 s on 4 vCPUs (Intel Xeon).", "Together these used 19 vCPU-minutes."]}}